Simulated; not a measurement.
{"formula": "K3LiNiO4", "space_group": "C2/c", "property": "relaxed structure and formation energy", "method": {"name": "r²SCAN+U (U = 2.4 eV on Ni)", "program": "dft", "known_error": "On oxides and halides with a U in our tests, it missed measured formation enthalpies by 0.03 eV per atom and volumes by 1% on average. Its competing phases and elements may have used any of our builds. Put on one zero, their energies agreed within 0.13 meV per atom in nine of ten, but about one magnetic run in fifty ended in another state."}, "notes": ["A learned potential took the relaxation's first steps, and DFT finished it. No distortion of lower symmetry was looked for, except any that an order of spins or orbitals brings, so the crystal may be unstable against one.", "The hull is built from a list of measured and predicted phases of these elements, in the same method. Most of those were relaxed by a learned potential and then loosely by DFT, which in a few left the potential's cell as it was.", "The energies of the metals with a U, and of O₂, F₂ and Cl₂, each have a shift that is fitted to measured formation enthalpies.", "A label such as K1 counts that element's sites, in the structure's order.", "The formation energy is relative to bcc K, bcc Li, Ni's fitted energy and O₂'s fitted energy.", "Our list of phases has no other structure of this formula, so none was compared.", "In our tests on oxides, the gap in r²SCAN with a U missed measured ones by 0.5 eV on average, and was about as often too wide as too narrow.", "r²SCAN+U can choose the wrong magnetic order, or give one to a crystal that really has none."], "caution": "Some of these results are doubtful; see the notes after them.", "values": {"formation_energy_eV_per_atom": -1.371, "energy_above_hull_meV_per_atom": 57, "band_gap_eV": 0.57, "gap_is_direct": false, "least_direct_gap_eV": 0.65, "density_g_per_cm3": 3.0, "volume_Å3_per_atom": 15.17, "magnetic_order": "ferromagnetic", "kind_of_order_is_decided_in_this_method": false, "net_moment_μB_per_formula_unit": 2.0, "dimensions_of_bonding": 3, "is_polar": false, "nearest_neighbours_Å": {"Ni–O": 1.8, "Li–O": 1.88, "K–O": 2.65}, "neighbours": {"K1": "6 O (4 at 2.76 and 2 at 3.01 Å)", "K2": "6 O at 2.65 to 3.01 Å and 1 Li at 3.02 Å [1 more O at 3.42 Å]", "Li": "4 O (2 at 1.88 and 2 at 1.90 Å) [LiO₄, with angles of 85, 121, 125 and 126°]", "Ni": "4 O (2 at 1.80 and 2 at 1.81 Å) [NiO₄ square]", "O1": "1 Ni at 1.80 Å, 1 Li at 1.88 Å and 4 K at 2.65 to 2.76 Å", "O2": "1 Ni at 1.81 Å, 1 Li at 1.90 Å and 5 K at 2.67 to 3.01 Å"}, "shortest_distances_of_other_pairs_Å": {"Li–Ni": 2.66, "K–Ni": 3.22, "K–K": 3.32}, "lowest_mixture_of_other_formulas": [{"formula": "K3NiO3", "space_group": "C2/m", "share_of_atoms": 0.467, "formation_energy_eV_per_atom": -1.338, "structure_is_by_analogy": true}, {"formula": "K2Li3NiO4", "space_group": "P2_1/c", "share_of_atoms": 0.222, "formation_energy_eV_per_atom": -1.652, "structure_is_from": "the Materials Project"}, {"formula": "K2O2", "space_group": "Cmce", "share_of_atoms": 0.178, "formation_energy_eV_per_atom": -1.254, "structure_is_from": "the Materials Project"}, {"formula": "Li2NiO3", "space_group": "C2/m", "share_of_atoms": 0.133, "formation_energy_eV_per_atom": -1.604, "structure_is_from": "the Materials Project"}], "energy_above_that_mixture_meV_per_atom": 57}, "structure": {"cell": {"a": 10.466, "b": 9.425, "c": 5.717, "beta": 104.36}, "sites": [["K", "4e", 0, 0.0962, 0.25], ["K", "8f", 0.1559, 0.4105, 0.4892], ["Li", "4e", 0, 0.7735, 0.25], ["Ni", "4c", 0.25, 0.25, 0], ["O", "8f", 0.0951, 0.3191, 0.0308], ["O", "8f", 0.1627, 0.1355, 0.7591]], "relaxed_in": "r²SCAN+U (U = 2.4 eV on Ni)", "before_relaxation": {"source": "a calculated one from the Open Quantum Materials Database", "space_group": "C2/c", "cell": {"a": 10.578, "b": 9.401, "c": 5.791, "beta": 104.33}, "sites": [["K", "4e", 0, 0.0953, 0.25], ["K", "8f", 0.1559, 0.4088, 0.4915], ["Li", "4e", 0, 0.7665, 0.25], ["Ni", "4c", 0.25, 0.25, 0], ["O", "8f", 0.0943, 0.3186, 0.0375], ["O", "8f", 0.1638, 0.136, 0.765]]}}, "notes_on_the_results": {"notes": ["Through its 4 O, Li shares edges with 2 Ni. Through its 4 O, Ni shares edges with 2 Li. That count leaves out K.", "The magnetic order is undecided, since the lowest states are too close to rank with confidence.", "The gap depends on the order: in r²SCAN+U and on the same k-points, another state, with opposed spins and no net moment, has a gap that is 0.14 eV wider.", "Occupations of the d shells' natural orbitals, out of 1 for each spin, with U = 2.4 eV on Ni: Ni, majority 1.00 × 3, 0.96, 0.62 and minority 1.00, 0.96, 0.56, 0.54, 0.52.", "The electrons with a U may settle in several states, and this is the lowest that a search found in this cell.", "The band gap is indirect, from a point near k = (0.58, 0, −0.17) to the zone-boundary point k = (1, 0, 0). Both edges of the gap belong to the minority spin. The least direct gap within one spin lies at the zone-boundary point k = (1, 0, 0). Here k is in the reciprocal axes of the conventional cell."]}, "run_times": {"relaxation_and_ground_state": ["The learned potential PET-OMat, first guess at the structure, which DFT may not use (18 atoms): 7 s on 4 vCPUs (AMD EPYC).", "r²SCAN+U single point, 7 runs (18 atoms): from 16 s (75 k-points, light settings) to 35 s (30 k-points, spin-polarised) on 4 vCPUs (Intel Xeon), summing to 2.8 min.", "r²SCAN+U single point, 22 runs (spin-polarised): from 6 s (18 atoms, 80 k-points, light settings) to 2.1 min (72 atoms, 36 k-points) on 16 vCPUs, summing to 12 min.", "r²SCAN+U search for the lowest filling of the orbitals, 3 runs (18 atoms, 12 k-points, spin-polarised, light settings): 22 to 88 s each on 4 vCPUs (Intel Xeon), summing to 3.2 min.", "r²SCAN+U relaxation (18 atoms, 60 k-points, spin-polarised, 6 steps): 31 s on 16 vCPUs (Intel Xeon).", "r²SCAN+U single point with band energies, 2 runs (18 atoms, 144 k-points, spin-polarised): 28 s (bands at 163 k-points) and 39 s (bands at 15 k-points) on 16 vCPUs.", "Together these used 4.0 vCPU-hours."]}}